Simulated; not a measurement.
{"formula": "C10H18CdN4O8", "space_group": "C2/m", "property": "effective masses", "method": {"name": "r²SCAN+rVV10 without spin–orbit coupling or phonons, as the bare bands' conductivity masses, averaged over each edge's carriers at 300 K", "program": "The DFT code and BoltzTraP2 26.3.1"}, "notes": ["A carrier's mass is the harmonic mean over directions.", "The distance to the next band is the least at one k-point, among the states within 0.1 eV of the edge.", "Values are capped at 50 mₑ. A heavier mass is only rough, and the interpolation's noise can make it far too light.", "Coordinates of k are in the reciprocal axes of the conventional cell.", "The remaining notes are on the crystal's structure and ground state.", "In a crystal of molecules, the gap in r²SCAN+rVV10 was typically 35 to 45% narrower than by G₀W₀ in our tests."], "values": {"electron_mass_mₑ": 4.8, "electron_masses_by_direction_mₑ": {"along c": 2.3, "along b": 6.8, "normal to the bc plane": 27}, "electron_density_of_states_mass_mₑ": 7.0, "effective_density_of_conduction_states_at_300_K_per_cm3": 4.7e+20, "conduction_bottom_at": "near k = (0.03, 0.45, −0.5)", "distance_to_the_next_conduction_band_eV": 0.0, "hole_mass_mₑ": 5.2, "hole_masses_by_direction_mₑ": {"along b": 1.9, "at 4° from the normal to the bc plane": 29, "at 4° from c": "over 50"}, "hole_density_of_states_mass_mₑ": 7.3, "effective_density_of_valence_states_at_300_K_per_cm3": 5e+20, "valence_top_at": "zone-boundary point k = (1, 0, 0)", "distance_to_the_next_valence_band_eV": 0.33}, "structure": {"cell": {"a": 15.171, "b": 7.017, "c": 7.296, "beta": 111.88}, "sites": [["N", "4i", 0.1376, 0, 0.2799], ["N", "4i", 0.2277, 0, 0.2834], ["H", "4i", 0.0838, 0, 0.5048], ["H", "4i", 0.2389, 0, 0.1521], ["H", "4i", 0.4083, 0, 0.3693], ["H", "8j", 0.0699, 0.3755, 0.4062], ["H", "8j", 0.0878, 0.3288, 0.932], ["H", "8j", 0.1268, 0.1556, 0.8502], ["Cd", "2a", 0, 0, 0], ["C", "4i", 0.1463, 0, 0.4676], ["C", "4i", 0.2426, 0, 0.5934], ["C", "4i", 0.2828, 0, 0.8092], ["C", "4i", 0.2931, 0, 0.4673], ["C", "4i", 0.3958, 0, 0.5068], ["O", "4i", 0.2256, 0, 0.9008], ["O", "4i", 0.3721, 0, 0.8955], ["O", "8j", 0.0677, 0.2146, 0.8469]], "relaxed_in": "r²SCAN+rVV10", "starting_structure": "a measured one from the Crystallography Open Database"}, "ground_state": {"method": "r²SCAN+rVV10", "program": "dft", "energy_above_hull_meV_per_atom": 132, "magnetic_order": "none"}, "notes_on_the_results": {"notes": ["Holes, whose edge lies at the zone-boundary point k = (1, 0, 0): 1.87 mₑ along b, 28.7 at 4° from the normal to the bc plane and 84 at 4° from c, with a harmonic mean of 5.16. Their density-of-states mass, with all bands and valleys, is 7.31 mₑ. At the edge's own wavevector, the next band lies 0.51 eV lower. Among the states within 0.1 eV of the edge, that vertical distance falls to about 0.33 eV.", "The remaining notes are on the crystal's structure and ground state.", "The crystal's relaxation began in space group P-1 with 41 atoms in the primitive cell, and ended within 0.03 Å of the higher symmetry of space group C2/m."], "on_the_method": {"known_error": "We have no test on crystals of molecules or on bands as narrow as its electrons' and holes', whose masses depend strongly on the functional, and whose real carriers often hop as small polarons."}}, "run_times": {"this_property": ["r²SCAN+rVV10 single point with band energies, 5 runs (41 atoms, 36 k-points): from 7 s (bands at 1 k-point) to 40 s (bands at 320 k-points) on 16 vCPUs, summing to 1.9 min.", "BoltzTraP2, band interpolation and Boltzmann transport (41 atoms, 5 bands, 340 irreducible k-points): 2 s on 4 vCPUs (Intel Xeon).", "Together these used 31 vCPU-minutes."]}}